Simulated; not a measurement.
{"property": "hyperfine couplings of a paramagnetic defect, as ESR and ENDOR would see them", "host": "SiGe, ordered as zinc blende (the real alloy is random)", "formula": "SiGe", "defect": "B on a site of Ge next to an interstitial H", "symbol": "B_Ge–H_i", "charge": -1, "spin_S": "1/2", "method": "Every coupling is calculated by DFT, and not measured, in the plane-wave PAW program VASP 6.6.1 (a patched build), with the tensors as in Szász, Hornos, Marsman and Gali (Phys. Rev. B 88, 075202). Each is under its method's name: the screened hybrid HSE06; DD-PBE0, an unscreened hybrid with a share of 1/ε∞ = 0.081 of exact exchange (with ε∞ from HSE06 in our DFT code); the meta-GGA r²SCAN; or the GGA PBEsol. With less exact exchange a trapped carrier tends to spread further. The cell has 216 sites, on r²SCAN's lattice from our DFT code, with the Γ point alone, a cutoff of 400 eV and the PAW files B, Ge_GW, H and Si_GW. The starting structure and the spin came from an earlier search over sites, shapes and spins, in r²SCAN and HSE06 in our DFT code. HSE06 relaxed it at that spin, aiming at forces under 0.05 eV/Å. Each method was then made self-consistent at that one structure and spin, from HSE06's orbitals. To show the one k-point's error, which is probably smaller in the hybrids, PBEsol was also run on a 2×2×2 Monkhorst–Pack mesh. The contact term includes VASP's perturbative term for the core's polarisation at B, which VASP finds with a GGA's potential in every method. It leaves out the frozen core's polarisation at Ge and Si. No quadrupole coupling is given for Ge, as the field gradient there depends too much on the PAW file or on spin–orbit coupling. The calculation is scalar-relativistic, with no spin–orbit coupling, and so has no g shift and no orbital term. It has no vibrations either. Nuclear spins, moments and abundances are from EasySpin's table, after Stone (IAEA INDC(NDS)-0658 and 0650).", "lab_check": "For nuclei other than transition-metal guests' own, the method passed its check against 73 measured couplings of 45 centres: HSE06's median error in a coupling's size was 7%, with 65 within 30%. DD-PBE0's was 7%, r²SCAN's 10% and PBEsol's 19%. HSE06's median error in 16 measured quadrupole couplings' sizes was 8%, and 58 of 71 centres had the point group of their source's model. Signs weren't checked, and many of the measured values were read from abstracts or from others' tables. Another 8 measured centres have no finished calculation.", "known_error": "In tests in HSE06 on a few centres, the largest coupling of the atom with the most spin changed by up to 7% in a cell twice as large (5 centres, in SiC, AlN, Si₃N₄ and HfO₂), by up to 3% with a higher cutoff and finer grids (9 centres), and by under 1% when relaxed further (10). In the first two of those tests, weaker couplings changed by up to 11% and 6%. All of those were at the Γ point. For five more centres in smaller cells of InGaZnO₄, In₂O₃ and ZnO, three of them at a mean-value point, the higher cutoff and finer grids changed none by over 4%. In narrower gaps the spin reaches further, and the errors are larger: for Se⁺ in Si, in PBEsol, 512 sites on a mesh changed the nearest Si's coupling by about 20%, and a weaker one by over a factor of two. Each PAW file was tested on a few small radicals or free ions, against all-electron X2C in PySCF in the same functional, with the coupling's operator by our own code. Each isotope below has VASP's error in a for the worst test with s-like spin, and for the worst with pure p or d spin, whose a comes from polarisation alone, where there was such a test. Those errors are percentages of the all-electron HSE06 value, and a positive one lies on the side away from zero. With p or d spin, much of r²SCAN's and PBEsol's difference from HSE06 in a is this error in the core's treatment, so b and the atoms' spins compare the functionals more fairly. The field gradients weren't tested in that way. Quadrupole couplings of B, Zn, Ga, Ge and In may be somewhat off. Searching 61 defects again, with three times the random moves, found a lower state at 7 of their 183 stable charges (4%).", "definitions": "Couplings are for H = S·A·I, with the state's whole spin S, and include the sign of the isotope's magnetic moment. The isotropic part a is the contact term. The axial part b is half of the dipolar principal value of largest size, so an axial tensor has a + 2b along its axis and a − b across it. At g = 2, 28.0 MHz splits a line by 1 mT. Vzz is the electric field gradient's principal value of largest size, and η is |Vxx − Vyy|/|Vzz|. In the methods other than HSE06, b and Vzz are from the principal values whose axes lie nearest to HSE06's. An atom's spin is the net spin, in electrons, of all the space that is nearer to it than to any other atom, so a vacancy's is shared among its neighbours. The parts by angular momentum are those within its PAW sphere, which misses much of a diffuse orbital and can take in some of a neighbour's. Places are in Å from the defect's middle. They and the axes are in the Cartesian frame of the primitive cell below. A small v is a vacancy.", "notes": ["In the search this charge was never the lowest, at any Fermi level in the gap, so it would be seen only out of equilibrium, as after light or irradiation.", "In HSE06 15% of the net spin lies on the half of the cell's atoms that are furthest from the defect and from its main spins, so its couplings probably depend on the cell's size."], "structure_in_HSE06": {"in_words": "One H lies between the sites, with 1 B at 1.32 Å and 1 Si at 1.75 Å. One B lies 0.35 Å from a 4-fold site of Ge, with 1 H at 1.32 Å and 3 Si at 2.05 Å. Those two atoms are 1.32 Å apart.", "atoms_as_element_x_y_z_spin": ["H -0.38 -0.38 0.38 0.07", "B 0.38 0.38 -0.38 0.11", "Si -1.40 -1.39 1.38 0.24", "Si 1.46 1.46 0.98 0.01", "Si 1.46 -0.99 -1.47 0.01", "Si -0.99 1.46 -1.46 0.01", "Ge 0.17 -2.64 2.63 0.01", "Ge -2.65 0.19 2.63 0.01", "Ge -2.65 -2.64 -0.19 0.01"]}, "spin_on_all_atoms_by_element": {"HSE06": {"B": 0.11, "Ge": 0.22, "H": 0.07, "Si": 0.6}, "DD-PBE0": {"B": 0.09, "Ge": 0.24, "H": 0.06, "Si": 0.61}, "r²SCAN": {"B": 0.11, "Ge": 0.2, "H": 0.06, "Si": 0.63}, "PBEsol": {"B": 0.07, "Ge": 0.26, "H": 0.05, "Si": 0.62}, "PBEsol on the mesh": {"B": 0.08, "Ge": 0.27, "H": 0.06, "Si": 0.59}}, "isotopes": {"¹¹B": {"I": "3/2", "γ/2π_MHz/T": 13.663, "Q_barn": 0.04059, "natural_abundance_percent": 80.1, "tests_on_radicals": {"with s-like spin": {"all_electron_a_in_HSE06_MHz": 375, "VASP's_error_percent": {"HSE06": 1, "r²SCAN": 2, "PBEsol": 4}}, "with pure p spin": {"all_electron_a_in_HSE06_MHz": -22.0, "VASP's_error_percent": {"HSE06": 99, "r²SCAN": -81, "PBEsol": 5}}, "VASP's_error_in_b_in_HSE06_percent": 2}}, "¹H": {"I": "1/2", "γ/2π_MHz/T": 42.577, "natural_abundance_percent": 99.9885, "tests_on_radicals": {"with s-like spin": {"all_electron_a_in_HSE06_MHz": 1440, "VASP's_error_percent": {"HSE06": 0, "r²SCAN": 1, "PBEsol": 0}}}}, "²⁹Si": {"I": "1/2", "γ/2π_MHz/T": -8.465, "natural_abundance_percent": 4.6832, "tests_on_radicals": {"with s-like spin": {"all_electron_a_in_HSE06_MHz": -416, "VASP's_error_percent": {"HSE06": 1, "r²SCAN": -5, "PBEsol": 2}}, "with pure p spin": {"all_electron_a_in_HSE06_MHz": -145, "VASP's_error_percent": {"HSE06": 3, "r²SCAN": -15, "PBEsol": 8}}, "VASP's_error_in_b_in_HSE06_percent": -1}}, "⁷³Ge": {"I": "9/2", "γ/2π_MHz/T": -1.49, "Q_barn": -0.19, "natural_abundance_percent": 7.73, "tests_on_radicals": {"with s-like spin": {"all_electron_a_in_HSE06_MHz": -209, "VASP's_error_percent": {"HSE06": 1, "r²SCAN": -2, "PBEsol": 1}}, "with pure p spin": {"all_electron_a_in_HSE06_MHz": -60.2, "VASP's_error_percent": {"HSE06": -3, "r²SCAN": -14, "PBEsol": 0}}, "VASP's_error_in_b_in_HSE06_percent": 1}}}, "about_the_shells": "No symmetry was imposed on the runs. The approximate point group has those of the crystal's operations that keep the nearby atoms within 0.07 Å (0.2 Å in a flexible network, if its bonds match), and the main spins and their couplings within 15%, in HSE06 or on a mesh if one was run. Spins and tensors are averaged over it, since the supercell and its k-point often have less symmetry than the defect. Where they split like nuclei by more than that, the group found is too low. A shell is the nuclei of one element that lie about as far from the defect's middle and whose principal values match within about 5% of the largest, by symmetry or by chance. Its values are their mean, and its place, neighbours and axis are those of one of them. Only the defect's own atoms, those with the most spin and the most strongly coupled are given, and none that lies nearly as close to the defect's image in the next cell. The values are for one frozen structure, whose spin can be gathered on fewer atoms than ESR finds. A real centre that hops or tunnels between like distortions shows their average, and one on another of the host's sites may differ.", "approximate_point_group": "C3v", "shells": [{"nucleus": "¹¹B", "count": 1, "role": "the defect's own", "place_Å": "0.38 0.38 -0.38", "from_the_nearest_atom_with_the_most_spin_Å": 3.06, "neighbours": "1 H at 1.32 Å and 3 Si at 2.05 Å", "spin_on_each_atom": {"HSE06": 0.106, "DD-PBE0": 0.09, "r²SCAN": 0.106, "PBEsol": 0.072, "PBEsol on the mesh": 0.081}, "spin_in_its_sphere_in_HSE06": {"s": 0.016, "p": 0.062}, "isotropic_a_MHz": {"HSE06": 72.2, "DD-PBE0": 60.0, "r²SCAN": 78.4, "PBEsol": 48.7, "PBEsol on the mesh": 47.7}, "core's_part_of_a_in_HSE06_MHz": -8.75, "axial_b_MHz": {"HSE06": 7.54, "DD-PBE0": 6.49, "r²SCAN": 7.66, "PBEsol": 4.99, "PBEsol on the mesh": 5.91}, "principal_values_in_HSE06_MHz": [87.3, 64.7, 64.7], "axis_of_b_in_HSE06": "0.58 0.58 -0.58", "quadrupole_coupling_eQVzz/h_MHz": {"HSE06": 1.01, "DD-PBE0": 1.05, "r²SCAN": 1.02, "PBEsol": 1.11, "PBEsol on the mesh": 0.95}, "η_in_HSE06": 0.0}, {"nucleus": "¹H", "count": 1, "role": "the defect's own", "place_Å": "-0.38 -0.38 0.38", "from_the_nearest_atom_with_the_most_spin_Å": 1.75, "neighbours": "1 B at 1.32 Å and 1 Si at 1.75 Å", "spin_on_each_atom": {"HSE06": 0.068, "DD-PBE0": 0.06, "r²SCAN": 0.064, "PBEsol": 0.05, "PBEsol on the mesh": 0.056}, "spin_in_its_sphere_in_HSE06": {"s": -0.007, "p": 0.008}, "isotropic_a_MHz": {"HSE06": -29.4, "DD-PBE0": -19.1, "r²SCAN": -34.8, "PBEsol": -7.49, "PBEsol on the mesh": -6.62}, "axial_b_MHz": {"HSE06": 13.9, "DD-PBE0": 11.7, "r²SCAN": 13.8, "PBEsol": 9.07, "PBEsol on the mesh": 10.0}, "principal_values_in_HSE06_MHz": [-43.2, -43.2, -1.63], "axis_of_b_in_HSE06": "0.58 0.58 -0.58"}, {"nucleus": "²⁹Si", "count": 1, "role": "the one with the most spin in HSE06", "place_Å": "-1.40 -1.39 1.38", "neighbours": "1 H at 1.75 Å and 3 Ge at 2.37 Å", "spin_on_each_atom": {"HSE06": 0.239, "DD-PBE0": 0.206, "r²SCAN": 0.234, "PBEsol": 0.165, "PBEsol on the mesh": 0.176}, "spin_in_its_sphere_in_HSE06": {"s": 0.02, "p": 0.097}, "isotropic_a_MHz": {"HSE06": -169, "DD-PBE0": -130, "r²SCAN": -173, "PBEsol": -99.2, "PBEsol on the mesh": -115}, "axial_b_MHz": {"HSE06": -30.0, "DD-PBE0": -26.5, "r²SCAN": -30.0, "PBEsol": -21.2, "PBEsol on the mesh": -22.9}, "principal_values_in_HSE06_MHz": [-229, -139, -139], "axis_of_b_in_HSE06": "0.58 0.58 -0.58"}, {"nucleus": "²⁹Si", "count": 3, "place_Å": "-1.23 -4.01 4.00", "from_the_nearest_atom_with_the_most_spin_Å": 3.71, "neighbours": "4 Ge at 2.39 to 2.41 Å", "spin_on_each_atom": {"HSE06": 0.025, "DD-PBE0": 0.024, "r²SCAN": 0.023, "PBEsol": 0.023, "PBEsol on the mesh": 0.022}, "spin_in_its_sphere_in_HSE06": {"s": 0.004, "p": 0.001, "d": 0.002}, "isotropic_a_MHz": {"HSE06": -34.2, "DD-PBE0": -30.4, "r²SCAN": -33.3, "PBEsol": -24.4, "PBEsol on the mesh": -18.3}, "axial_b_MHz": {"HSE06": -1.24, "DD-PBE0": -1.07, "r²SCAN": -1.28, "PBEsol": -0.87, "PBEsol on the mesh": -0.74}, "principal_values_in_HSE06_MHz": [-36.6, -34.1, -31.7]}, {"nucleus": "⁷³Ge", "count": 3, "place_Å": "-5.40 0.17 5.39", "from_the_nearest_atom_with_the_most_spin_Å": 5.87, "neighbours": "4 Si at 2.40 to 2.41 Å", "spin_on_each_atom": {"HSE06": 0.016, "DD-PBE0": 0.015, "r²SCAN": 0.015, "PBEsol": 0.014, "PBEsol on the mesh": 0.014}, "spin_in_its_sphere_in_HSE06": {"s": 0.006, "p": 0.005}, "isotropic_a_MHz": {"HSE06": -21.7, "DD-PBE0": -21.9, "r²SCAN": -20.3, "PBEsol": -22.1, "PBEsol on the mesh": -19.7}, "axial_b_MHz": {"HSE06": -0.51, "DD-PBE0": -0.45, "r²SCAN": -0.5, "PBEsol": -0.36, "PBEsol on the mesh": -0.41}, "principal_values_in_HSE06_MHz": [-22.7, -21.3, -21.1], "axis_of_b_in_HSE06": "-0.48 0.74 0.48"}, {"nucleus": "²⁹Si", "count": 3, "place_Å": "4.32 -1.19 -4.33", "from_the_nearest_atom_with_the_most_spin_Å": 8.09, "neighbours": "4 Ge at 2.40 Å", "spin_on_each_atom": {"HSE06": 0.011, "DD-PBE0": 0.011, "r²SCAN": 0.012, "PBEsol": 0.01, "PBEsol on the mesh": 0.008}, "spin_in_its_sphere_in_HSE06": {"s": 0.002, "p": 0.002}, "isotropic_a_MHz": {"HSE06": -19.5, "DD-PBE0": -18.7, "r²SCAN": -20.0, "PBEsol": -16.7, "PBEsol on the mesh": -16.2}, "axial_b_MHz": {"HSE06": -0.69, "DD-PBE0": -0.67, "r²SCAN": -0.79, "PBEsol": -0.59, "PBEsol on the mesh": -0.4}, "principal_values_in_HSE06_MHz": [-20.9, -19.0, -18.6], "axis_of_b_in_HSE06": "-0.32 0.89 0.32"}, {"nucleus": "²⁹Si", "count": 3, "place_Å": "1.46 -0.99 -1.47", "from_the_nearest_atom_with_the_most_spin_Å": 4.05, "neighbours": "1 B at 2.05 Å and 3 Ge at 2.40 to 2.44 Å", "spin_on_each_atom": {"HSE06": 0.01, "DD-PBE0": 0.01, "r²SCAN": 0.009, "PBEsol": 0.009, "PBEsol on the mesh": 0.009}, "spin_in_its_sphere_in_HSE06": {"s": -0.001, "d": 0.002}, "isotropic_a_MHz": {"HSE06": 8.57, "DD-PBE0": 6.14, "r²SCAN": 9.08, "PBEsol": 3.93, "PBEsol on the mesh": 3.9}, "axial_b_MHz": {"HSE06": -0.58, "DD-PBE0": -0.52, "r²SCAN": -0.62, "PBEsol": -0.42, "PBEsol on the mesh": -0.37}, "principal_values_in_HSE06_MHz": [9.31, 9.0, 7.4], "axis_of_b_in_HSE06": "0.06 1.00 -0.06"}, {"nucleus": "²⁹Si", "count": 3, "caution": "Some of these results are doubtful; see the notes after them.", "place_Å": "1.56 -6.75 -1.57", "from_the_nearest_atom_with_the_most_spin_Å": 6.79, "neighbours": "4 Ge at 2.40 to 2.41 Å", "spin_on_each_atom": {"HSE06": 0.001, "DD-PBE0": 0.002, "r²SCAN": 0.002, "PBEsol": 0.002, "PBEsol on the mesh": 0.002}, "spin_in_its_sphere_in_HSE06": {"s": 0.001}, "isotropic_a_MHz": {"HSE06": -8.85, "DD-PBE0": -10.1, "r²SCAN": -9.77, "PBEsol": -10.5, "PBEsol on the mesh": -3.66}, "axial_b_MHz": {"HSE06": -0.03, "DD-PBE0": -0.03, "r²SCAN": -0.05, "PBEsol": -0.05, "PBEsol on the mesh": -0.04}, "principal_values_in_HSE06_MHz": [-8.9, -8.82, -8.82], "notes_on_the_results": {"caution": ["Between the one k-point and the mesh, PBEsol differs by over a third in this shell's largest hyperfine coupling, so every method is rough there."]}}], "agreement_between_methods": {"about": "Each is against HSE06. The overlap is 1 − Σ|s − s′|/Σ(|s| + |s′|) over all atoms, and is 1 where their spins are the same. The counts and the mean are over the shells above that have a principal value of 5 MHz or more in HSE06, and the mean is of the changes' sizes, in the principal value whose axis lies nearest to that of HSE06's largest.", "DD-PBE0": {"overlap_of_the_atoms'_spins": 0.94, "shells_with_the_same_sign_of_a": "8 of 8", "same_strongest_shell": true, "mean_change_in_the_largest_principal_value_percent": 15}, "r²SCAN": {"overlap_of_the_atoms'_spins": 0.96, "shells_with_the_same_sign_of_a": "8 of 8", "same_strongest_shell": true, "mean_change_in_the_largest_principal_value_percent": 6}, "PBEsol": {"overlap_of_the_atoms'_spins": 0.86, "shells_with_the_same_sign_of_a": "8 of 8", "same_strongest_shell": true, "mean_change_in_the_largest_principal_value_percent": 31}}, "host_crystal": {"space_group": "F-43m", "primitive_cell_Å": ["2.7734 -2.7734 0.0000", "-2.7734 0.0000 -2.7734", "2.7734 2.7734 0.0000"], "supercell_matrix": [[3, 6, 3], [3, 0, 3], [3, 0, -3]], "nearest_image_Å": 16.6}, "run_times": ["a rough start in PBEsol or PBEsol+U, an HSE06 relaxation, and the couplings in HSE06 and then in the three other methods, and in PBEsol on a mesh, in VASP (217 atoms): 9,943 s on 32 vCPUs (Intel Xeon)."]}